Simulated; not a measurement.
{"formula": "MnV2O4", "space_group": "Fd-3m", "property": "the elastic constants, and the bulk, shear and Young's moduli", "method": {"name": "small strains, starting from the crystal as relaxed in BLYP", "program": "our DFT code", "run_in": "BLYP", "as_run": ["Our DFT code strained the relaxed crystal, in BLYP."], "in_general": "The cell is strained slightly along each independent direction, its atoms are relaxed, and the elastic constants are read from the stresses, in the ground state's own method and magnetic order. The moduli are Hill's means for a dense polycrystal at 0 K. They say how a perfect crystal gives at first, and nothing of when it yields or breaks. Our DFT code, VASP or ABINIT gives the forces and stresses, and our own scripts fit the constants to them. Outside our DFT code they also relax the atoms, and they correct VASP's stress for its cutoff.", "caveats": ["The ground state's runs didn't search the filling of the open d or f shell, so a state of lower energy, perhaps with a gap, may have been missed."]}, "notes": ["Our DFT code strained the relaxed crystal, in BLYP."], "structure": {"origin_choice": 2, "cell": {"a": 8.572}, "sites": [["Mn", "8a", 0.125, 0.125, 0.125], ["V", "16d", 0.5, 0.5, 0.5], ["O", "32e", 0.2616, 0.2616, 0.2616]], "relaxed_in": "BLYP", "starting_structure": "a measured one from the Crystallography Open Database"}, "values": {"bulk_modulus_in_GPa": 159, "shear_modulus_in_GPa": 36, "Young's_modulus_in_GPa": 102}, "notes_on_the_results": {"notes": ["Elastic constants in GPa (atoms relaxed under strains of about 2%): C₁₁ = 192, C₁₂ = 142, C₄₄ = 46.7.", "A polycrystal, by Hill's mean: bulk modulus 159 GPa, shear modulus 36.4 GPa, Young's modulus 102 GPa, Poisson's ratio 0.39."]}, "run_times": {"this_calculation": ["Our DFT code, BLYP relaxation in a fixed cell for the elastic constants, 3 runs (14 atoms, 11×11×11 k-mesh, spin-polarised): from 12 s (2 steps) to 1.8 min (5 steps) on 16 vCPUs (AMD EPYC), summing to 3.5 min."]}}